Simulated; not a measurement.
{"formula": "Cs2KPuBr5", "space_group": "Cmc2_1", "property": "orbital make-up of the electronic states", "method": {"name": "r²SCAN+U (U = 1 eV on Pu), with Löwdin's projections of the states", "program": "dft", "known_error": "We haven't tested it with a U on an f shell, and without a U another choice of orbitals often changes a share by 10 to 60% of itself, and typically moves a centre by 0.1 eV, or by 0.3 for an early metal's d and 0.7 for a metal's p."}, "notes": ["The DFT code projects the states on free atoms' orbitals, made orthogonal by Löwdin's method, and our own script averages over energy, so counts and shares are approximate.", "A shell's centre is the mean energy of the middle 80% of its filled states, over all its element's atoms, and its marks are the means around their 10% and 90% points. Its count includes its share of the bonds, so a formally empty shell has one too.", "Energies are from the valence-band top, and states are counted down to −12 eV, or −17 for Cs 5p, K 3p, Pu 6d and Br 4p. A shell may have gaps between its marks, so its centre is a mean and needn't be a level. Weight in a distant band can pull a mark far out, and the centre too.", "The U lowers the filled states of the shell that it acts on and raises the empty ones, so these figures depend on its size.", "In reality the 5f states of Pu are much changed by spin–orbit coupling and by correlation, which are left out, so their figures are only a rough guide.", "The shares of the highest filled and the lowest empty state are means over any states that are degenerate with them. Those within 0.3 eV can differ, since a flatter band nearby can outweigh that state.", "The empty d shell of Cs isn't projected on, so the other atoms' shares take in part of that weight.", "The d shell of Pu is wide enough to take in part of the neighbours' states, so its weight in the filled states can be too high.", "These states are calculated without spin–orbit coupling, which would split Br 4p and Cs 5p.", "The remaining notes are on the crystal's structure and ground state.", "In our tests, r²SCAN+U put plutonium's dihalides, Pu₂Cl₅ and Pu₂Br₅ 40 to 110 meV per atom below mixtures of the metal and the trihalide. That is doubtful, since a study of the phase diagram of Pu and PuCl₃ found no lower chloride (Los Alamos report LADC-5728).", "The ground state's two gaps alone don't show whether spin–orbit coupling has inverted the bands.", "With spin–orbit coupling a gap in r²SCAN+U is usually too narrow, unless the bands are inverted, so it needn't be nearer the real one than the gap without.", "r²SCAN+U can choose the wrong magnetic order, or give one to a crystal that really has none."], "caution": "Some of these results are doubtful; see the notes after them.", "structure": {"cell": {"a": 4.694, "b": 20.189, "c": 16.172}, "sites": [["Cs", "4a", 0, 0.0879, 0], ["Cs", "4a", 0, 0.1402, 0.3691], ["K", "4a", 0, 0.4642, 0.2075], ["Pu", "4a", 0, 0.2233, 0.6393], ["Br", "4a", 0, 0.0793, 0.5904], ["Br", "4a", 0, 0.2651, 0.0141], ["Br", "4a", 0, 0.302, 0.2588], ["Br", "4a", 0, 0.371, 0.6738], ["Br", "4a", 0, 0.4928, 0.8909]], "relaxed_in": "r²SCAN+U (U = 1 eV on Pu)", "starting_structure": "a calculated one from the Alexandria database"}, "values": {"filled_shells": {"Cs 5p": {"electrons_per_atom": 6.0, "centre_eV": -10.44, "lower_mark_eV": -10.6, "upper_mark_eV": -10.3}, "K 3p": {"electrons_per_atom": 5.9, "centre_eV": -15.74, "lower_mark_eV": -16.0, "upper_mark_eV": -15.6}, "Pu 6d": {"electrons_per_atom": 1.1, "centre_eV": null, "lower_mark_eV": null, "upper_mark_eV": -4.7}, "Pu 5f": {"electrons_per_atom": 6.0, "centre_eV": -0.4, "lower_mark_eV": -0.9, "upper_mark_eV": -0.1}, "Br 4p": {"electrons_per_atom": 5.6, "centre_eV": -4.72, "lower_mark_eV": -5.4, "upper_mark_eV": -4.0}}, "shares_within_0.3_eV_of_the_valence_band_top_percent": {"Pu 5f": 97, "Br 4p": 1, "the rest": 1}, "shares_within_0.3_eV_of_the_conduction_band_bottom_percent": {"Pu 6d": 42, "Br 4p": 3, "Pu 5f": 1, "the rest": 54}, "shares_of_the_highest_filled_state_percent": {"Pu 5f": 94, "Br 4p": 4, "Pu 6d": 1, "the rest": 2}, "shares_of_the_lowest_empty_state_percent": {"Pu 6d": 20, "the rest": 80}, "other_spins_edge_below_the_valence_band_top_eV": 3.89, "other_spins_edge_above_the_conduction_band_bottom_eV": 0.32, "top_and_bottom_have_opposite_spins": false}, "ground_state": {"method": "r²SCAN+U", "program": "dft", "energy_above_hull_meV_per_atom": 32, "magnetic_order": "ferromagnetic", "kind_of_order_is_decided_in_this_method": false}, "notes_on_the_results": {"notes": ["Part of Pu 6d lies far down, among the s bands, which pull its lower mark down to −12.4 eV, and can pull its centre too, which comes out at −5.46 eV, so neither is given as a value.", "The highest energy at which Cs 5p holds most of the states is −10.25 eV, and the next band begins 4.25 eV above that. The highest energy at which K 3p holds most of the states is −15.55 eV, and the next band begins 4.85 eV above that.", "The rest of the states lies in shells that aren't named, such as most elements' outer s, or in no orbital, as between the atoms. At the conduction-band bottom it is so large that the named shells are a poor description. Most metals' empty p shells aren't projected on, so their neighbours' counts and shares take in part of that weight.", "The remaining notes are on the crystal's structure and ground state.", "The lowest calculated mixture of competing phases rests on the fitted energy of Pu, with which that metal's compounds can be off by 1 eV for each of its atoms. Alloys and other metal-rich compounds of Pu are left out in r²SCAN+U, and one of them might lower the mixture.", "The ground state's moments on plutonium are the spins alone, without the orbital moments that spin–orbit coupling brings. The real moments on plutonium, and their order, may be quite different, or they may vanish.", "The magnetic order is undecided, since the lowest states are too close to rank with confidence.", "The gap depends on the order: in r²SCAN+U and on the same k-points, another state, with opposed spins and no net moment, has a gap that is 0.08 eV wider.", "The electrons with a U may settle in several states, and this is the lowest that a search found in this cell."]}, "run_times": {"this_property": ["r²SCAN+U single point with density of states (18 atoms, 147 k-points, 576-point k-mesh for the density of states, spin-polarised): 18 min on 16 vCPUs (Intel Xeon)."]}}